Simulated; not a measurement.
{"formula": "ScIrGa2", "space_group": "P2_1/m", "property": "Bader charges", "method": {"name": "r²SCAN, with Bader's analysis of the density", "program": "our DFT code", "known_error": "In our tests on over 100 crystals, our DFT code's and VASP's mean charges of an element differed by 0.01 e in the median, and by about 0.3 e at most, in perchlorates, where our DFT code's match a calculation with all the electrons."}, "notes": ["A Bader charge is not an oxidation state: in a salt it's usually smaller, and in an alloy it also counts how the atoms share the space.", "Our own script averages the atoms' charges, and gives any maximum of the density on a bond between two like atoms of a non-metal or metalloid to those atoms.", "Electrons between the atoms, as in an electride, count as an atom's unless the density has a maximum there.", "The values leave out spin–orbit coupling."], "structure": {"cell": {"a": 4.199, "b": 6.608, "c": 5.245, "beta": 113.28}, "sites": [["Sc", "2e", 0.0827, 0.25, 0.1653], ["Ir", "2e", 0.7987, 0.25, 0.5933], ["Ga", "4f", 0.3681, 0.0506, 0.7341]], "relaxed_in": "r²SCAN", "starting_structure": "a calculated one from the Open Quantum Materials Database"}, "values": {"mean_charges_e": {"Sc": 1.64, "Ir": -1.76, "Ga": 0.06}, "mean_basin_volumes_Å3": {"Sc": 11.2, "Ir": 24.2, "Ga": 15.7}}, "ground_state": {"method": "r²SCAN", "program": "our DFT code", "energy_above_hull_meV_per_atom": 26, "magnetic_order": "none"}, "notes_on_the_results": {"notes": ["The remaining notes are on the crystal's structure and ground state.", "The crystal's structure is within 0.1 Å of space group Cmcm."]}, "run_times": {"this_property": ["Our DFT code, r²SCAN single point with Bader charges (8 atoms, 720 k-points): 18 s on 16 vCPUs (AMD EPYC)."]}}